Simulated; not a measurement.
{"formula": "CuCoMnO4", "space_group": "P4_122", "property": "orbital make-up of the electronic states", "method": {"name": "r²SCAN+U (U = 3 eV on Cu, 2.3 eV on Co and 1.7 eV on Mn), with Löwdin's projections of the states", "program": "our DFT code", "known_error": "In our tests on eleven compounds of Cr to Ni, VASP's U, which acts on other orbitals than our DFT code's, gave the d states 1 to 9 points more of the valence edge, in one made the lowest empty state another band's, and moved the d states' centre up by up to 0.4 eV and the anion's p down by up to 0.6 in the five where those were compared, while another choice of orbitals often changes a share by 10 to 60% of itself."}, "notes": ["Our DFT code projects the states on free atoms' orbitals, made orthogonal by Löwdin's method, and our own script averages over energy, so counts and shares are approximate.", "A shell's centre is the mean energy of the middle 80% of its filled states, over all its element's atoms, and its marks are the means around their 10% and 90% points. Its count includes its share of the bonds, so a formally empty shell has one too.", "What a shell has below the lowest energy that is counted, as in the 2s bands of N, O and F, is left out, so its count can be short.", "Energies are from the valence-band top, and states are counted down to −12 eV. A shell may have gaps between its marks, so its centre is a mean and needn't be a level. Weight in a distant band can pull a mark far out, and the centre too.", "The U lowers the filled states of the shell that it acts on and raises the empty ones, so these figures depend on its size.", "The shares of the highest filled and the lowest empty state are means over any states that are degenerate with them. Those within 0.3 eV can differ, since a flatter band nearby can outweigh that state.", "The rest of the states lies in shells that aren't named, such as most elements' outer s, or in no orbital, as between the atoms. Most metals' empty p shells aren't projected on, so their neighbours' counts and shares take in part of that weight.", "The remaining notes are on the crystal's structure and ground state.", "In our tests on oxides, the gap in r²SCAN with a U missed measured ones by 0.5 eV on average, and was about as often too wide as too narrow.", "r²SCAN+U can choose the wrong magnetic order, or give one to a crystal that really has none."], "values": {"filled_shells": {"Cu 3d": {"electrons_per_atom": 9.6, "centre_eV": -1.44, "lower_mark_eV": -4.3, "upper_mark_eV": -0.5}, "Co 3d": {"electrons_per_atom": 7.2, "centre_eV": -3.07, "lower_mark_eV": -6.2, "upper_mark_eV": -1.6}, "Mn 3d": {"electrons_per_atom": 4.8, "centre_eV": -5.1, "lower_mark_eV": -7.4, "upper_mark_eV": -2.4}, "O 2p": {"electrons_per_atom": 5.0, "centre_eV": -4.91, "lower_mark_eV": -7.1, "upper_mark_eV": -2.0}}, "shares_within_0.3_eV_of_the_valence_band_top_percent": {"Cu 3d": 62, "O 2p": 28, "Co 3d": 4, "Mn 3d": 3, "the rest": 3}, "shares_within_0.3_eV_of_the_conduction_band_bottom_percent": {"Mn 3d": 42, "O 2p": 34, "Cu 3d": 9, "Co 3d": 7, "the rest": 9}, "shares_of_the_highest_filled_state_percent": {"Cu 3d": 66, "O 2p": 31, "the rest": 2}, "shares_of_the_lowest_empty_state_percent": {"Mn 3d": 41, "O 2p": 25, "Cu 3d": 12, "Co 3d": 10, "the rest": 12}, "other_spins_edge_below_the_valence_band_top_eV": 0.28, "other_spins_edge_above_the_conduction_band_bottom_eV": 0.89, "top_and_bottom_have_opposite_spins": false}, "structure": {"cell": {"a": 5.772, "c": 8.192}, "sites": [["Cu", "4c", 0.2473, 0.2473, 0.375], ["Co", "4a", 0, 0.2486, 0], ["Mn", "4b", 0.5, 0.2454, 0], ["O", "8d", 0.0299, 0.2491, 0.766], ["O", "8d", 0.25, 0.4707, 0.9849]], "relaxed_in": "r²SCAN+U (U = 3 eV on Cu, 2.3 eV on Co and 1.7 eV on Mn)", "starting_structure": "a calculated one from the Open Quantum Materials Database"}, "ground_state": {"method": "r²SCAN+U", "program": "our DFT code", "energy_above_hull_meV_per_atom": 39, "magnetic_order": "ferromagnetic"}, "notes_on_the_results": {"notes": ["The remaining notes are on the crystal's structure and ground state.", "One compound that might be among its lowest competing phases, Cu₂Co₃MnO₈ (structure by analogy, space group P4_332, with 56 atoms in its primitive cell), went uncalculated, so the energy above the hull may be too low."]}, "run_times": {"this_property": ["Our DFT code, r²SCAN+U single point with density of states (28 atoms, 100 k-points, 700-point k-mesh for the density of states, spin-polarised): 3.5 min on 16 vCPUs (AMD EPYC)."]}}